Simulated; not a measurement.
{"formula": "YPt4Ge12", "space_group": "Im-3", "property": "optical response and colour of a metal", "method": {"name": "r²SCAN", "program": "dft", "known_error": "In our tests on 21 metals, its reflectance near 633 nm missed the measured one by 4 percentage points in the median, but by 19 to 28 in copper, TiN and AuAl₂, and in an earlier test by 38 in VN."}, "notes": ["The spectrum is that of independent particles, without local fields or spin–orbit coupling. The free electrons' damping isn't calculated, but taken as 0.1 eV. The transitions between bands are smeared by 0.1 eV, and their lifetimes, which would smooth peaks and dips, are left out.", "A reflectance is a flat surface's at normal incidence, and the colour is that of its mirror reflection in daylight. They and ε are means over polarisations. The film is free-standing and has that mean ε, and the sunlight is AM1.5G. The sphere is far smaller than the wavelength, and a value for a range is a mean over photon energy. The dip is the lowest clear local minimum from 390 to 750 nm, and its place is only rough.", "The lowest plasmon is taken as the first energy at which ε₁ rises through zero with an ε₂ under 2, or under 5 if that zero is sharp. The strongest peak of energy loss can lie far higher. Over 8 eV ε₁ often grazes zero, so the plasmon can be many eV wide, and another zero could have counted. Its energy hasn't been tested against measurement."], "values": {"unscreened_plasma_energy_of_free_electrons_eV": 3.62, "lowest_plasmon_eV": 17.36, "interband_onset_eV": null, "reflectance_percent": {"450 nm": 56, "550 nm": 48, "633 nm": 48, "650 nm": 49}, "permittivity_at_633_nm": {"ε1": 1.3, "ε2": 15}, "dip_in_reflectance": {"wavelength_nm": 600, "reflectance_percent": 45}, "interband_ε2": {"0.5 eV": 107, "0.75 eV": 73, "1 eV": 52, "1.25 eV": 27, "1.5 eV": 15, "2 eV": 15, "3 eV": 20, "5 eV": 8.9}, "colour_CIELAB": {"L*": 75, "a*": 2, "b*": -8, "C*": 8}, "sunlight_absorbed_by_an_opaque_piece_percent": 39, "daylight_through_a_10_nm_film_percent": 25, "absorption_of_a_small_sphere_in_water_um2_per_um3": {"400 to 700 nm": 12, "700 to 1350 nm": 5.9}, "mean_interband_ε2_from_800_to_2500_nm": 51}, "structure": {"cell": {"a": 8.632}, "sites": [["Y", "2a", 0, 0, 0], ["Pt", "8c", 0.25, 0.25, 0.25], ["Ge", "24g", 0, 0.1497, 0.3536]], "relaxed_in": "r²SCAN", "starting_structure": "a calculated one from the Alexandria database"}, "ground_state": {"method": "r²SCAN", "program": "dft", "energy_above_hull_meV_per_atom": 57, "magnetic_order": "none"}, "notes_on_the_results": {"notes": ["The mean ε₁ first rises through zero at 1.79 eV, but with an ε₂ of 17 that is too damped to count as a plasmon. The lowest zero that is sharp, or has little loss, is the plasmon at 17.36 eV.", "Up to 8 eV, the mean ε₂ of the transitions between bands has a local peak of 24 at 2.7 eV. It is already over 1 at 0.3 eV, the lowest energy that is looked at, so no onset is given. A clear window, in which it stays under 1 just above the plasmon, is looked for only where the plasmon lies under 5 eV.", "Between 0.5 and 5 eV, a small sphere of it in water absorbs with its most prominent peak at 1.99 eV, where its cross-section for each volume is 13 μm² per μm³ and ε is 2.0 + 15i. By 5 eV that cross-section has risen further, to 59. The sphere's plasmon needs ε₁ near −3.5 and a small ε₂."]}, "run_times": {"this_property": ["r²SCAN single point with independent-particle optics (17 atoms, 6×6×6 k-mesh, 246 bands, k·p interpolation between the k-points): 3.4 min on 4 vCPUs (Intel Xeon)."]}}